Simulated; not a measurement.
{"formula": "B4C", "space_group": "R-3m", "property": "pair of antisites", "of": {"defect": "B and C on each other's sites", "charge": 0}, "method": {"name": "r²SCAN supercell, relaxed in a fixed cell", "program": "dft", "known_error": "It wasn't checked against measurement; in our tests larger cells changed it by up to 0.52 eV, and may change it by more where the two atoms aren't neighbours or leave their sites."}, "notes": ["Two nearby atoms of unlike elements, from among B and C, were exchanged in a supercell of 120 atoms that repeats every 10.3 Å, and all atoms were relaxed in the fixed cell.", "Only the neutral defect was calculated, though in a crystal with a gap a charged one may cost less.", "An element's sites are numbered in the order in which the structure lists them.", "The remaining notes are on the crystal's structure and ground state.", "A real form can lie above another if it is made at high pressure or temperature. DFT can also misrank two forms, as r²SCAN puts rutile above anatase, and hcp Co above bcc.", "The gap in r²SCAN is typically 20 to 30% too narrow, by our tests."], "values": {"energy_to_exchange_two_nearby_atoms_eV": -0.79}, "structure": {"cell": {"a": 5.632, "c": 12.076}, "sites": [["B", "18h", 0.1079, 0.8921, 0.3861], ["B", "18h", 0.166, 0.834, 0.1404], ["C", "3a", 0, 0, 0], ["C", "6c", 0, 0, 0.1098]], "relaxed_in": "r²SCAN", "starting_structure": "a calculated one from the Alexandria database"}, "ground_state": {"method": "r²SCAN", "program": "dft", "energy_above_hull_meV_per_atom": 78, "magnetic_order": "none"}, "notes_on_the_results": {"notes": ["The cheapest pair is B1–C1 (2.94 Å), whose exchange takes −0.79 eV. Since that is below zero, the crystal is lower with some atoms exchanged than in this order.", "The mean distance to the atoms that were nearest to each site goes from 1.79 to 1.76 Å with C on B1's site (6 B) and from 1.33 to 1.43 Å with B on C1's site (2 C).", "The crystal's gap in r²SCAN is 1.79 eV, and the swap leaves no level deep in it, and no free electrons or holes.", "A learned potential (PET-OMat) gave DFT its first guesses, and found no other low minimum by pushing the atoms around this pair, leaving aside any in which it goes back. Also relaxed: B2–C1 (2.34 Å), 0.42 eV higher. Further pairs were relaxed only with that potential, which puts B2–C2 (1.66 Å), B1–C2 (2.96 Å) and B1–C2 (3.01 Å) higher, though it can misrank them. The relaxation kept any symmetry that the pair has, which may be all that stops its atoms from going back.", "The remaining notes are on the crystal's structure and ground state.", "The crystal lies 78 meV per atom above another structure of this formula, one from the Materials Project in space group Cm."]}, "run_times": {"this_property": ["The learned potential PET-OMat, relaxations of a supercell with an antisite pair (120 atoms, 5 defect positions): 93 s on 16 vCPUs (AMD EPYC).", "r²SCAN relaxation in a fixed cell, 3 runs (120 atoms, 9 k-points, 5 steps): 12 to 25 s each on 16 vCPUs (AMD EPYC), summing to 62 s.", "r²SCAN single point, 5 runs (120 atoms): from 24 s (9 k-points, spin-polarised) to 44 s (3×3×3 k-mesh) on 16 vCPUs (AMD EPYC), summing to 2.6 min.", "r²SCAN single point, 2 runs (15 atoms): 5 s (6×6×6 k-mesh) and 5 s (72 k-points) on 4 vCPUs (AMD EPYC).", "Together these used 84 vCPU-minutes.", "Its runs, timed or not, include those on the perfect crystal."]}}